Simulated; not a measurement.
{"formula": "ScZrRh6", "space_group": "P6_3/mmc", "property": "electric field gradients and quadrupole couplings", "method": {"name": "r²SCAN", "program": "dft", "known_error": "In our tests on 74 crystals, 83 quadrupole couplings of various elements lay typically 10% from the measured ones, and within 25% four times in five, though small ones can be far off."}, "notes": ["The gradients are for atoms at rest. Vzz is the tensor's principal value of largest size. A coupling is the size of eQVzz/h, for the isotope's tabulated quadrupole moment Q (Stone, IAEA, INDC(NDS)-0833, 2021). A site's number counts its element's sites in the structure's order."], "caution": "Some of these results are doubtful; see the notes after them.", "structure": {"cell": {"a": 5.567, "c": 8.967}, "sites": [["Sc", "2c", "1/3", "2/3", 0.25], ["Zr", "2a", 0, 0, 0], ["Rh", "6g", 0.5, 0, 0], ["Rh", "6h", 0.8292, 0.6584, 0.25]], "relaxed_in": "r²SCAN", "starting_structure": "a calculated one, made by putting other elements into a structure from the Materials Project or the Crystallography Open Database and relaxing it with the learned potential PET-OMat"}, "values": {"sites": {"Sc": {"Vzz_1e21_V_per_m2": -0.12, "asymmetry": 0.0, "Vzz_axis": "along c", "isotope": "45Sc", "quadrupole_coupling_size_MHz": 0.649, "highest_NQR_line_MHz": 0.139}, "Zr": {"Vzz_1e21_V_per_m2": -0.56, "asymmetry": 0.0, "isotope": "91Zr", "quadrupole_coupling_size_MHz": 2.37, "highest_NQR_line_MHz": 0.712}, "Rh1": {"Vzz_1e21_V_per_m2": -5.55, "asymmetry": 0.02}, "Rh2": {"Vzz_1e21_V_per_m2": -2.17, "asymmetry": 0.62}}}, "ground_state": {"method": "r²SCAN", "program": "dft", "energy_above_hull_meV_per_atom": 34, "magnetic_order": "none"}, "notes_on_the_results": {"notes": ["At Zr, Rh1 and Rh2, a coarser mesh of k-points may change the gradient by up to a quarter, or by 0.04 × 10²¹ V/m² where it is small.", "The remaining notes are on the crystal's structure and ground state.", "Another structure of this formula, one built by analogy with a form of UScRh₆, in space group P4/mmm, lies 33 meV per atom below the crystal."]}, "run_times": {"this_property": ["r²SCAN single point with electric field gradients (16 atoms, 1,008 k-points): 17 s on 16 vCPUs (Intel Xeon).", "r²SCAN single point with electric field gradients (16 atoms, 486 k-points): 43 s on 4 vCPUs (Intel Xeon).", "Together these used 7.4 vCPU-minutes."]}}